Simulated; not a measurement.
{"formula": "MnVF6", "space_group": "P-1", "property": "refractive index and optical absorption", "method": {"name": "r²SCAN+U by independent particles, moved to HSE06's gap, without excitons, local fields, phonons or spin–orbit coupling", "program": "dft", "known_error": "We have no test on magnets, and in our tests on 54 other crystals with direct gaps over 1.2 eV, it missed the refractive index measured below the gap by 3% on average."}, "notes": ["HSE06 can hold up moments and open a false gap in a compound that is really a metal, as many with one d electron or a mixed valence are.", "The onsets share the error of HSE06's gap. In our tests on 44 magnetic insulators of 3d metals, HSE06 missed the measured gap, mostly an edge of absorption, by 0.7 eV on average, and was usually too wide.", "Coordinates of k are in the reciprocal axes of the conventional cell.", "The remaining notes are on the crystal's structure and ground state.", "In our tests on five chlorides and bromides, the gap in r²SCAN with a U was up to 1.5 eV too narrow. We have tested no fluoride, whose gap may be several eV too narrow.", "r²SCAN+U can choose the wrong magnetic order, or give one to a crystal that really has none.", "With a U, an order of the d orbitals can distort a crystal far more than it really does."], "caution": "Some of these results are doubtful; see the notes after them.", "values": {"refractive_index_at_long_wavelengths": 1.75, "electronic_permittivity": 3.08, "refractive_index_at_589_nm": 2.05, "refractive_index_at_589_nm_by_polarisation": {"at 43° from b": 1.87, "at 30° from a": 2.12, "at 42° from c": 2.16}, "birefringence_at_long_wavelengths": 0.077, "birefringence_at_589_nm": 0.281, "abbe_number": null, "onset_of_direct_absorption_at_1_per_μm_eV": 2.28, "onset_above_band_gap_eV": 0.04, "onset_of_direct_absorption_at_10_per_μm_eV": 2.39, "direct_absorption_at_589_nm_per_μm": 0, "efficiency_of_an_ideal_solar_cell_0.5_μm_thick_by_direct_absorption_percent": 15.3}, "structure": {"cell": {"a": 5.159, "b": 5.161, "c": 5.42, "alpha": 62.12, "beta": 62.42, "gamma": 60.79}, "sites": [["Mn", "1a", 0, 0, 0], ["V", "1h", 0.5, 0.5, 0.5], ["F", "2i", 0.1514, 0.3765, 0.7371], ["F", "2i", 0.2667, 0.8487, 0.2686], ["F", "2i", 0.3812, 0.7331, 0.731]], "relaxed_in": "r²SCAN+U (U = 1.7 eV on Mn and 1 eV on V)", "starting_structure": "a calculated one from the Open Quantum Materials Database"}, "ground_state": {"method": "r²SCAN+U", "program": "dft", "energy_above_hull_meV_per_atom": 0, "magnetic_order": "ferromagnetic"}, "notes_on_the_results": {"notes": ["Every transition is moved up by 1.16 eV, which makes the least direct gap 2.26 eV, as in HSE06. The band gap in HSE06 is 2.24 eV, and without phonons nothing is absorbed between the two.", "The transition across r²SCAN+U's least direct gap, at the zone-boundary point k = (0.5, 0.5, 0), is forbidden or nearly so: its Kane energy 2|p|²/m is under 0.01 eV. No transition at that point up to 3.0 eV higher has a mean Kane energy of 1 eV.", "The polarisations' onsets lie close together: their spread, from where one reaches 1 per μm to where all do, is 0.06 eV.", "Up to 9 eV, the mean ε₂, smoothed, has 5 peaks, of which the lowest in energy and the most prominent are 3.9 at 2.5 eV, 1.2 at 4.0 eV, 1.9 at 6.0 eV and 2.2 at 6.8 eV.", "The mean index doesn't rise from 656 nm to 486, where it is 1.93 and 1.72, so it has no Abbe number.", "Sunlight (AM1.5G) offers 9.9 mA/cm² above the band gap of 2.24 eV, of which a film 500 nm thick on a mirror, with no reflection at its front, absorbs 8.6. With only the radiative loss of a perfect absorber with that gap, a film's efficiency would be 15.3%. That is as uncertain as the absorption near the edge.", "The shift exceeds the gap that it corrects, so the strength of the absorption near the edge is uncertain. Where that absorption is strong, the index is uncertain too, even at long wavelengths. In a magnet one shift for all transitions is crude, and those within an ion's own shell, which colour many such crystals, are missing.", "The remaining notes are on the crystal's structure and ground state.", "The crystal's relaxation began in space group R-3 with 8 atoms in the primitive cell, and didn't keep that symmetry."]}, "run_times": {"this_property": ["HSE06 single point (8 atoms, 4×4×4 k-mesh, spin-polarised): 26 s on 16 vCPUs (AMD EPYC).", "r²SCAN+U single point with independent-particle optics, 2 runs (8 atoms, 7×7×7 k-mesh, spin-polarised): 49 s (1 k-point for the optics, 21 empty bands) and 3.3 min (34 empty bands) on 16 vCPUs (AMD EPYC).", "Together these used 73 vCPU-minutes."]}}